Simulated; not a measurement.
{"formula": "YNiF5", "space_group": "C2/c", "property": "refractive index and optical absorption", "method": {"name": "r²SCAN+U by independent particles, moved to HSE06's gap, without excitons, local fields, phonons or spin–orbit coupling", "program": "dft", "known_error": "We have no test on magnets, and in our tests on 54 other crystals with direct gaps over 1.2 eV, it missed the refractive index measured below the gap by 3% on average."}, "notes": ["In a magnet one shift for all transitions is crude, and those within an ion's own shell, which colour many such crystals, are missing.", "The onsets share the error of HSE06's gap. In our tests on 44 magnetic insulators of 3d metals, HSE06 missed the measured gap, mostly an edge of absorption, by 0.7 eV on average, and was usually too wide.", "Coordinates of k are in the reciprocal axes of the conventional cell.", "The remaining notes are on the crystal's structure and ground state.", "In our tests on five chlorides and bromides, the gap in r²SCAN with a U was up to 1.5 eV too narrow. We have tested no fluoride, whose gap may be several eV too narrow.", "r²SCAN+U can choose the wrong magnetic order, or give one to a crystal that really has none."], "structure": {"cell": {"a": 8.955, "b": 6.537, "c": 7.511, "beta": 114.64}, "sites": [["Y", "4e", 0, 0.4449, 0.25], ["Ni", "4a", 0, 0, 0], ["F", "4e", 0, 0.1017, 0.25], ["F", "8f", 0.0104, 0.3099, 0.9655], ["F", "8f", 0.2398, 0.026, 0.6242]], "relaxed_in": "r²SCAN+U (U = 2.4 eV on Ni)", "starting_structure": "a calculated one from the Alexandria database"}, "values": {"refractive_index_at_long_wavelengths": 1.48, "electronic_permittivity": 2.19, "refractive_index_at_589_nm": 1.49, "refractive_index_at_589_nm_by_polarisation": {"along c": 1.48, "along b": 1.48, "perpendicular to the bc plane": 1.51}, "birefringence_at_long_wavelengths": 0.022, "birefringence_at_589_nm": 0.023, "abbe_number": 79, "onset_of_direct_absorption_at_1_per_μm_eV": 6.6, "onset_above_band_gap_eV": 0.24, "onset_of_direct_absorption_at_10_per_μm_eV": 8.8, "direct_absorption_at_589_nm_per_μm": 0, "efficiency_of_an_ideal_solar_cell_0.5_μm_thick_by_direct_absorption_percent": 0.0}, "ground_state": {"method": "r²SCAN+U", "program": "dft", "energy_above_hull_meV_per_atom": 69, "magnetic_order": "antiferromagnetic"}, "notes_on_the_results": {"notes": ["Every transition is moved up by 1.10 eV, which makes the least direct gap 6.41 eV, as in HSE06. The band gap in HSE06 is 6.36 eV, and without phonons nothing is absorbed between the two.", "The transition across r²SCAN+U's least direct gap, at the zone-boundary point k = (1, 0, 0), is forbidden or nearly so: its Kane energy 2|p|²/m is under 0.01 eV. No transition at that point up to 3.0 eV higher has a mean Kane energy of 1 eV.", "Some polarisation reaches 1 per μm at 6.56 eV, and at 7.12 eV all of them do, a spread of 0.56 eV. The first polarisation lies along c and the last along b, 90° apart. In between, the strongest absorption falls back to 0.48 per μm, at 7.07 eV.", "Up to 13 eV, the mean ε₂, smoothed, has 5 peaks, of which the lowest in energy and the most prominent are 0.20 at 7.0 eV, 1.5 at 9.7 eV, 2.6 at 10.7 eV and 2.5 at 12.4 eV."]}, "run_times": {"this_property": ["HSE06 single point with band energies (14 atoms, 45 k-points, bands at 7 k-points, spin-polarised): 52 s on 16 vCPUs (AMD EPYC).", "r²SCAN+U single point with independent-particle optics, 2 runs (14 atoms, 243 k-points, spin-polarised): 68 s (1 k-point for the optics, 48 empty bands) and 20 min (63 empty bands) on 16 vCPUs (AMD EPYC).", "Together these used 6.0 vCPU-hours."]}}